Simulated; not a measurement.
{"formula": "CaPt2Sn2", "space_group": "P4/nmm", "property": "electric field gradients and quadrupole couplings", "method": {"name": "r²SCAN", "program": "dft", "known_error": "These runs use's own PAW data, which differ from the ground state's."}, "notes": ["The gradients are for atoms at rest. Vzz is the tensor's principal value of largest size. A coupling is the size of eQVzz/h, for the isotope's tabulated quadrupole moment Q (Stone, IAEA, INDC(NDS)-0833, 2021). A site's number counts its element's sites in the structure's order.", "Spin–orbit coupling is left out, which can move the gradients at and beside Pt and Sn. In our tests it moved some heavy elements' by next to nothing, and Bi's in Bi₂Se₃ by over half."], "caution": "Some of these results are doubtful; see the notes after them.", "structure": {"origin_choice": 2, "cell": {"a": 4.557, "c": 10.754}, "sites": [["Ca", "2c", 0.25, 0.25, 0.2406], ["Pt", "2a", 0.75, 0.25, 0], ["Pt", "2c", 0.25, 0.25, 0.631], ["Sn", "2b", 0.75, 0.25, 0.5], ["Sn", "2c", 0.25, 0.25, 0.8728]], "relaxed_in": "r²SCAN", "starting_structure": "a calculated one from the Alexandria database"}, "values": {"sites": {"Ca": {"Vzz_1e21_V_per_m2": 0.52, "asymmetry": 0.0, "isotope": "43Ca", "quadrupole_coupling_size_MHz": 0.514, "highest_NQR_line_MHz": 0.11}, "Pt1": {"Vzz_1e21_V_per_m2": 5.52, "asymmetry": 0.0, "Vzz_axis": "along c"}, "Pt2": {"Vzz_1e21_V_per_m2": -5.12, "asymmetry": 0.0, "Vzz_axis": "along c (towards a neighbouring Sn)"}, "Sn1": {"Vzz_1e21_V_per_m2": -9.28, "asymmetry": 0.0}, "Sn2": {"Vzz_1e21_V_per_m2": -4.06, "asymmetry": 0.0}}}, "ground_state": {"method": "r²SCAN", "program": "dft", "energy_above_hull_meV_per_atom": 51, "magnetic_order": "none"}, "notes_on_the_results": {"notes": ["By Löwdin's projections in the DFT code, Pt1's d orbitals hold 9.14 electrons, and dxy + dx²−y² − (dxz + dyz)/2 − dz² is −0.03, with z along the axis of Vzz; Pt2's d orbitals hold 9.11 electrons, and dxy + dx²−y² − (dxz + dyz)/2 − dz² is −0.05, with z along the axis of Vzz. These counts move charge from anions to cations, so they compare only between sites with like neighbours, and to about 0.03 electron. A positive imbalance makes Vzz more positive, but uneven p orbitals, which aren't counted, often outweigh it.", "The gradient at Pt1 and Pt2 is what is left of large parts that cancel.", "At Ca, Sn1 and Sn2, a coarser mesh of k-points may change the gradient by up to a quarter, or by 0.04 × 10²¹ V/m² where it is small.", "We haven't compared a gradient at Pt1 and Pt2 with measurement, so the known error doesn't cover it.", "The remaining notes are on the crystal's structure and ground state.", "Another structure of this formula, one built by analogy with a form of CaPt₂Ge₂, in space group P2_1/m, lies 13 meV per atom below the crystal."]}, "run_times": {"this_property": ["r²SCAN single point with electric field gradients (10 atoms, 1,690 k-points): 81 s on 4 vCPUs (Intel Xeon).", "r²SCAN single point with electric field gradients on a coarser k-mesh as a check (10 atoms, 784 k-points): 78 s on 4 vCPUs (Intel Xeon).", "r²SCAN single point (10 atoms, 384 k-points): 29 s on 4 vCPUs (Intel Xeon).", "Together these used 13 vCPU-minutes."]}}